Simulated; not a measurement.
{"material": "amorphous B₀.₇Mg₀.₃O₁.₃₅ on GaN", "family": "amorphous insulators on GaN and silicon carbide", "design": {"channel": "GaN", "host": "B", "guest": "Mg", "share": 0.3, "nitrogen": 0}, "what": "one periodic stack of amorphous B₀.₇Mg₀.₃O₁.₃₅ and GaN(0001), with two interfaces", "formula": "Ga120Mg18B42H18N120O90", "method": "Quenched from the melt with the learned potential PET-MAD, and partly relaxed in r²SCAN with the channel's inner planes held. The barriers use this stack's line-up, HSE06 edges for the channel, and dielectric-dependent PBE0 edges for the vibrating glass. The channel is two mirrored halves, whose backs are capped with hydrogen and face each other across a gap.", "check_against_measurements": {"summary": "Barriers for holes were compared with 18 photoemission values from three groups, mostly of simple oxides on GaN. A change of insulator within one group's values was 0.63 eV off, against 1.03 eV for predicting no change, but among the metal oxides alone it was hardly better than predicting no change. Barriers for electrons failed the same check (1.6 eV off, no better than no change), and oxynitrides, the interface's own dipole and the other properties are unchecked.", "properties": {"barrier for holes": {"bar": "missed, with an error in a change of 0.63 eV, where 0.5 was allowed and predicting no change gives 1.03", "least_change_taken_as_resolved": "0.65 eV"}}, "failed": {"barrier for electrons": "an error in a change of 1.63 eV, against a bar of 0.50 and 1.60 for predicting no change"}}, "known_limit": "Against 12 measured cases on GaN and SiC, ten of this method's conduction edges were within about 0.8 eV, as often high as low. MgO's was about 3 eV too low, and that of an oxide of Al and Ti 1.5 eV too high. So a change in the barrier for electrons between insulators was no better than predicting none.", "caveats": ["By our own rule, a cell is partly crystallised if its cations' strongest Bragg peak is over half a perfect crystal's. Glassy ones have 0.15 to 0.4 of it, and some lie between.", "The hybrid's gaps of these glasses can miss those of real films by about 2 eV either way. Silica's is 9.9 eV against a measured 8.9 (Afanas'ev and Stesmans, 2000), and MgO's barriers on GaN are 2.3 eV for holes and 0.1 for electrons, against a measured 1.2 and 2.8 (Supardan and colleagues, 2019)."], "quench_ps": 14.1, "partly_crystallised": false, "strongest_bragg_peak_of_the_cations": 0.121, "barriers_ev": {"electrons": 3.481, "holes": 2.203}, "r2scan_gap_at_one_k_point_ev": 1.78, "largest_force_left_ev_angstrom": 0.352, "structure_from_learned_potential": {"lattice_angstrom": [[9.567, 5.524, 0.0], [-9.567, 5.524, 0.0], [0.0, 0.0, 48.718]], "sites_fractional": [["Ga", 0.9987, 0.5033, 0.5753], ["Ga", 0.1725, 0.8363, 0.5747], ["Ga", 0.0028, 0.0038, 0.5756], ["Ga", 0.162, 0.3334, 0.5752], ["Ga", 0.3226, 0.6596, 0.5759], ["Ga", 0.3259, 0.1645, 0.5765], ["Ga", 0.4986, 0.4952, 0.5759], ["Ga", 0.6641, 0.8275, 0.5754], ["Ga", 0.5066, 0.0016, 0.5776], ["Ga", 0.6648, 0.3375, 0.5746], ["Ga", 0.8301, 0.6711, 0.5769], ["Ga", 0.8359, 0.1689, 0.5708], ["N", 0.1629, 0.6672, 0.5613], ["N", 0.3416, 0.0055, 0.5632], ["N", 0.1651, 0.1695, 0.5615], ["N", 0.3332, 0.4972, 0.5632], ["N", 0.4955, 0.8301, 0.5647], ["N", 0.4943, 0.3276, 0.5625], ["N", 0.6628, 0.6627, 0.5618], ["N", 0.8314, 0.9967, 0.5624], ["N", 0.6669, 0.1698, 0.5628], ["N", 0.8331, 0.5054, 0.5632], ["N", 0.0019, 0.8345, 0.5639], ["N", 0.9991, 0.3384, 0.5612], ["Ga", 0.1662, 0.6667, 0.5221], ["Ga", 0.3352, 0.0016, 0.523], ["Ga", 0.1669, 0.1673, 0.5223], ["Ga", 0.3338, 0.4995, 0.5229], ["Ga", 0.4989, 0.8328, 0.5234], ["Ga", 0.4984, 0.3323, 0.5226], ["Ga", 0.6661, 0.6656, 0.5224], ["Ga", 0.8334, 0.9983, 0.5222], ["Ga", 0.6653, 0.1669, 0.5223], ["Ga", 0.8339, 0.5014, 0.5228], ["Ga", 0.0002, 0.833, 0.5231], ["Ga", 0.0011, 0.3352, 0.5217], ["N", 0.0, 0.5, 0.5095], ["N", 0.1667, 0.8333, 0.5095], ["N", 0.0, 0.0, 0.5095], ["N", 0.1667, 0.3333, 0.5095], ["N", 0.3333, 0.6667, 0.5095], ["N", 0.3333, 0.1667, 0.5095], ["N", 0.5, 0.5, 0.5095], ["N", 0.6667, 0.8333, 0.5095], ["N", 0.5, 0.0, 0.5095], ["N", 0.6667, 0.3333, 0.5095], ["N", 0.8333, 0.6667, 0.5095], ["N", 0.8333, 0.1667, 0.5095], ["Ga", 0.0, 0.5, 0.4693], ["Ga", 0.1667, 0.8333, 0.4693], ["Ga", 0.0, 0.0, 0.4693], ["Ga", 0.1667, 0.3333, 0.4693], ["Ga", 0.3333, 0.6667, 0.4693], ["Ga", 0.3333, 0.1667, 0.4693], ["Ga", 0.5, 0.5, 0.4693], ["Ga", 0.6667, 0.8333, 0.4693], ["Ga", 0.5, 0.0, 0.4693], ["Ga", 0.6667, 0.3333, 0.4693], ["Ga", 0.8333, 0.6667, 0.4693], ["Ga", 0.8333, 0.1667, 0.4693], ["N", 0.1667, 0.6667, 0.4562], ["N", 0.3333, 1.0, 0.4562], ["N", 0.1667, 0.1667, 0.4562], ["N", 0.3333, 0.5, 0.4562], ["N", 0.5, 0.8333, 0.4562], ["N", 0.5, 0.3333, 0.4562], ["N", 0.6667, 0.6667, 0.4562], ["N", 0.8333, 1.0, 0.4562], ["N", 0.6667, 0.1667, 0.4562], ["N", 0.8333, 0.5, 0.4562], ["N", 0.0, 0.8333, 0.4562], ["N", 1.0, 0.3333, 0.4562], ["Ga", 0.1667, 0.6667, 0.416], ["Ga", 0.3333, 1.0, 0.416], ["Ga", 0.1667, 0.1667, 0.416], ["Ga", 0.3333, 0.5, 0.416], ["Ga", 0.5, 0.8333, 0.416], ["Ga", 0.5, 0.3333, 0.416], ["Ga", 0.6667, 0.6667, 0.416], ["Ga", 0.8333, 1.0, 0.416], ["Ga", 0.6667, 0.1667, 0.416], ["Ga", 0.8333, 0.5, 0.416], ["Ga", 0.0, 0.8333, 0.416], ["Ga", 1.0, 0.3333, 0.416], ["N", 0.0, 0.5, 0.4028], ["N", 0.1667, 0.8333, 0.4028], ["N", 0.0, 0.0, 0.4028], ["N", 0.1667, 0.3333, 0.4028], ["N", 0.3333, 0.6667, 0.4028], ["N", 0.3333, 0.1667, 0.4028], ["N", 0.5, 0.5, 0.4028], ["N", 0.6667, 0.8333, 0.4028], ["N", 0.5, 0.0, 0.4028], ["N", 0.6667, 0.3333, 0.4028], ["N", 0.8333, 0.6667, 0.4028], ["N", 0.8333, 0.1667, 0.4028], ["Ga", 0.0, 0.5, 0.3627], ["Ga", 0.1667, 0.8333, 0.3627], ["Ga", 0.0, 0.0, 0.3627], ["Ga", 0.1667, 0.3333, 0.3627], ["Ga", 0.3333, 0.6667, 0.3627], ["Ga", 0.3333, 0.1667, 0.3627], ["Ga", 0.5, 0.5, 0.3627], ["Ga", 0.6667, 0.8333, 0.3627], ["Ga", 0.5, 0.0, 0.3627], ["Ga", 0.6667, 0.3333, 0.3627], ["Ga", 0.8333, 0.6667, 0.3627], ["Ga", 0.8333, 0.1667, 0.3627], ["N", 0.1667, 0.6667, 0.3495], ["N", 0.3333, 1.0, 0.3495], ["N", 0.1667, 0.1667, 0.3495], ["N", 0.3333, 0.5, 0.3495], ["N", 0.5, 0.8333, 0.3495], ["N", 0.5, 0.3333, 0.3495], ["N", 0.6667, 0.6667, 0.3495], ["N", 0.8333, 1.0, 0.3495], ["N", 0.6667, 0.1667, 0.3495], ["N", 0.8333, 0.5, 0.3495], ["N", 0.0, 0.8333, 0.3495], ["N", 1.0, 0.3333, 0.3495], ["H", 0.3333, 1.0, 0.3286], ["H", 0.1667, 0.1667, 0.3286], ["H", 0.3333, 0.5, 0.3286], ["H", 0.5, 0.8333, 0.3286], ["H", 0.6667, 0.6667, 0.3286], ["H", 0.6667, 0.1667, 0.3286], ["H", 0.8333, 0.5, 0.3286], ["H", 0.0, 0.8333, 0.3286], ["H", 1.0, 0.3333, 0.3286], ["Ga", 0.9985, 0.5001, 0.0011], ["Ga", 0.1669, 0.8299, 0.0012], ["Ga", 0.0055, 0.002, 0.9985], ["Ga", 0.171, 0.3338, 0.9993], ["Ga", 0.3317, 0.6652, 0.0001], ["Ga", 0.3417, 0.1629, 0.9994], ["Ga", 0.5018, 0.501, 0.0002], ["Ga", 0.6637, 0.84, 0.9991], ["Ga", 0.4976, 0.9962, 0.0029], ["Ga", 0.6753, 0.3365, 0.998], ["Ga", 0.8356, 0.6693, 0.9998], ["Ga", 0.8345, 0.1661, 0.0067], ["N", 0.1654, 0.6621, 0.014], ["N", 0.3325, 0.996, 0.0148], ["N", 0.1742, 0.1674, 0.0118], ["N", 0.3353, 0.4994, 0.0132], ["N", 0.4975, 0.8306, 0.0143], ["N", 0.5069, 0.3351, 0.0118], ["N", 0.6673, 0.6727, 0.0117], ["N", 0.8367, 0.9995, 0.0131], ["N", 0.6664, 0.1657, 0.0136], ["N", 0.8331, 0.5029, 0.0139], ["N", 0.0016, 0.8355, 0.013], ["N", 0.0024, 0.3323, 0.0135], ["Ga", 0.167, 0.6664, 0.0535], ["Ga", 0.3325, 0.9995, 0.054], ["Ga", 0.168, 0.1667, 0.0524], ["Ga", 0.3338, 0.5001, 0.0531], ["Ga", 0.4995, 0.8322, 0.0537], ["Ga", 0.5011, 0.3335, 0.0525], ["Ga", 0.6668, 0.6675, 0.0526], ["Ga", 0.8339, 0.998, 0.0537], ["Ga", 0.6654, 0.1673, 0.0541], ["Ga", 0.8329, 0.5005, 0.0533], ["Ga", 0.0002, 0.8336, 0.053], ["Ga", 0.0022, 0.3349, 0.054], ["N", 0.0, 0.5, 0.0664], ["N", 0.1667, 0.8333, 0.0664], ["N", 0.0, 0.0, 0.0664], ["N", 0.1667, 0.3333, 0.0664], ["N", 0.3333, 0.6667, 0.0664], ["N", 0.3333, 0.1667, 0.0664], ["N", 0.5, 0.5, 0.0664], ["N", 0.6667, 0.8333, 0.0664], ["N", 0.5, 0.0, 0.0664], ["N", 0.6667, 0.3333, 0.0664], ["N", 0.8333, 0.6667, 0.0664], ["N", 0.8333, 0.1667, 0.0664], ["Ga", 0.0, 0.5, 0.1066], ["Ga", 0.1667, 0.8333, 0.1066], ["Ga", 0.0, 0.0, 0.1066], ["Ga", 0.1667, 0.3333, 0.1066], ["Ga", 0.3333, 0.6667, 0.1066], ["Ga", 0.3333, 0.1667, 0.1066], ["Ga", 0.5, 0.5, 0.1066], ["Ga", 0.6667, 0.8333, 0.1066], ["Ga", 0.5, 0.0, 0.1066], ["Ga", 0.6667, 0.3333, 0.1066], ["Ga", 0.8333, 0.6667, 0.1066], ["Ga", 0.8333, 0.1667, 0.1066], ["N", 0.1667, 0.6667, 0.1198], ["N", 0.3333, 1.0, 0.1198], ["N", 0.1667, 0.1667, 0.1198], ["N", 0.3333, 0.5, 0.1198], ["N", 0.5, 0.8333, 0.1198], ["N", 0.5, 0.3333, 0.1198], ["N", 0.6667, 0.6667, 0.1198], ["N", 0.8333, 1.0, 0.1198], ["N", 0.6667, 0.1667, 0.1198], ["N", 0.8333, 0.5, 0.1198], ["N", 0.0, 0.8333, 0.1198], ["N", 1.0, 0.3333, 0.1198], ["Ga", 0.1667, 0.6667, 0.1599], ["Ga", 0.3333, 1.0, 0.1599], ["Ga", 0.1667, 0.1667, 0.1599], ["Ga", 0.3333, 0.5, 0.1599], ["Ga", 0.5, 0.8333, 0.1599], ["Ga", 0.5, 0.3333, 0.1599], ["Ga", 0.6667, 0.6667, 0.1599], ["Ga", 0.8333, 1.0, 0.1599], ["Ga", 0.6667, 0.1667, 0.1599], ["Ga", 0.8333, 0.5, 0.1599], ["Ga", 0.0, 0.8333, 0.1599], ["Ga", 1.0, 0.3333, 0.1599], ["N", 0.0, 0.5, 0.1731], ["N", 0.1667, 0.8333, 0.1731], ["N", 0.0, 0.0, 0.1731], ["N", 0.1667, 0.3333, 0.1731], ["N", 0.3333, 0.6667, 0.1731], ["N", 0.3333, 0.1667, 0.1731], ["N", 0.5, 0.5, 0.1731], ["N", 0.6667, 0.8333, 0.1731], ["N", 0.5, 0.0, 0.1731], ["N", 0.6667, 0.3333, 0.1731], ["N", 0.8333, 0.6667, 0.1731], ["N", 0.8333, 0.1667, 0.1731], ["Ga", 0.0, 0.5, 0.2132], ["Ga", 0.1667, 0.8333, 0.2132], ["Ga", 0.0, 0.0, 0.2132], ["Ga", 0.1667, 0.3333, 0.2132], ["Ga", 0.3333, 0.6667, 0.2132], ["Ga", 0.3333, 0.1667, 0.2132], ["Ga", 0.5, 0.5, 0.2132], ["Ga", 0.6667, 0.8333, 0.2132], ["Ga", 0.5, 0.0, 0.2132], ["Ga", 0.6667, 0.3333, 0.2132], ["Ga", 0.8333, 0.6667, 0.2132], ["Ga", 0.8333, 0.1667, 0.2132], ["N", 0.1667, 0.6667, 0.2264], ["N", 0.3333, 1.0, 0.2264], ["N", 0.1667, 0.1667, 0.2264], ["N", 0.3333, 0.5, 0.2264], ["N", 0.5, 0.8333, 0.2264], ["N", 0.5, 0.3333, 0.2264], ["N", 0.6667, 0.6667, 0.2264], ["N", 0.8333, 1.0, 0.2264], ["N", 0.6667, 0.1667, 0.2264], ["N", 0.8333, 0.5, 0.2264], ["N", 0.0, 0.8333, 0.2264], ["N", 1.0, 0.3333, 0.2264], ["H", 0.3333, 1.0, 0.2473], ["H", 0.1667, 0.1667, 0.2473], ["H", 0.3333, 0.5, 0.2473], ["H", 0.5, 0.8333, 0.2473], ["H", 0.6667, 0.6667, 0.2473], ["H", 0.6667, 0.1667, 0.2473], ["H", 0.8333, 0.5, 0.2473], ["H", 0.0, 0.8333, 0.2473], ["H", 1.0, 0.3333, 0.2473], ["O", 0.7159, 0.3721, 0.8924], ["B", 0.2844, 0.2537, 0.9026], ["O", 0.4157, 0.556, 0.6975], ["B", 0.8964, 0.0707, 0.8139], ["O", 0.191, 0.8283, 0.9648], ["B", 0.0843, 0.9351, 0.6625], ["O", 0.6124, 0.8412, 0.8763], ["O", 0.8795, 0.8424, 0.9284], ["Mg", 0.2857, 0.4134, 0.8551], ["O", 0.4347, 0.7957, 0.7452], ["O", 0.6419, 0.7104, 0.7798], ["Mg", 0.7511, 0.2782, 0.8514], ["O", 0.7483, 0.3492, 0.7036], ["B", 0.9376, 0.9822, 0.9379], ["O", 0.9749, 0.2137, 0.652], ["B", 0.5838, 0.9474, 0.9488], ["O", 0.5879, 0.6617, 0.9223], ["B", 0.0091, 0.2892, 0.8484], ["O", 0.0174, 0.7359, 0.9301], ["B", 0.7735, 0.407, 0.7294], ["O", 0.1047, 0.3031, 0.6113], ["B", 0.6766, 0.5841, 0.6673], ["B", 0.37, 0.0812, 0.9045], ["B", 0.2991, 0.7072, 0.7407], ["B", 0.0446, 0.4361, 0.8154], ["O", 0.1919, 0.2781, 0.9184], ["O", 0.161, 0.4281, 0.8213], ["B", 0.7865, 0.3138, 0.9023], ["B", 0.8666, 0.1019, 0.6645], ["B", 0.2155, 0.384, 0.937], ["B", 0.5232, 0.724, 0.8661], ["O", 0.1818, 0.3438, 0.7665], ["O", 0.6994, 0.5883, 0.6945], ["O", 0.4991, 0.4918, 0.9617], ["O", 0.2629, 0.5138, 0.9261], ["O", 0.3326, 0.9168, 0.6539], ["O", 0.002, 0.5053, 0.6143], ["B", 0.2878, 0.0948, 0.7277], ["O", 0.9733, 0.1627, 0.8353], ["Mg", 0.5473, 0.0298, 0.6577], ["O", 0.2516, 0.5698, 0.7307], ["B", 0.7548, 0.1285, 0.7532], ["B", 0.3532, 0.5366, 0.7215], ["O", 0.2471, 0.8474, 0.6091], ["O", 0.2823, 0.1394, 0.6136], ["O", 0.5938, 0.0261, 0.6151], ["Mg", 0.9737, 0.2342, 0.9051], ["O", 0.9555, 0.5765, 0.6731], ["O", 0.4001, 0.3613, 0.7797], ["O", 0.5968, 0.9589, 0.9218], ["B", 0.1356, 0.7486, 0.942], ["O", 0.8963, 0.0528, 0.9214], ["O", 0.9439, 0.3648, 0.8371], ["O", 0.6584, 0.9004, 0.9636], ["Mg", 0.5448, 0.7304, 0.6803], ["O", 0.0124, 0.8802, 0.6864], ["O", 0.0147, 0.4789, 0.792], ["O", 0.731, 0.3281, 0.9628], ["B", 0.4111, 0.0431, 0.9514], ["O", 0.189, 0.7309, 0.7451], ["Mg", 0.9226, 0.0533, 0.7563], ["B", 0.0383, 0.9384, 0.7149], ["O", 0.0945, 0.8434, 0.6441], ["O", 0.6527, 0.4699, 0.6518], ["O", 0.739, 0.0243, 0.6503], ["Mg", 0.5748, 0.8438, 0.7775], ["O", 0.293, 0.9733, 0.7352], ["O", 0.4045, 0.2192, 0.7304], ["Mg", 0.1376, 0.2569, 0.8039], ["O", 0.4573, 0.2178, 0.8023], ["O", 0.0266, 0.0259, 0.6127], ["B", 0.7318, 0.6768, 0.7853], ["B", 0.6078, 0.4396, 0.624], ["B", 0.139, 0.5602, 0.6245], ["O", 0.0096, 0.0225, 0.9617], ["B", 0.8617, 0.3927, 0.9515], ["O", 0.4374, 0.609, 0.856], ["O", 0.1679, 0.3473, 0.9627], ["O", 0.518, 0.4745, 0.6132], ["O", 0.0846, 0.322, 0.8715], ["B", 0.5448, 0.5804, 0.9421], ["O", 0.9831, 0.4821, 0.9642], ["O", 0.3743, 0.3454, 0.884], ["O", 0.823, 0.6435, 0.7902], ["O", 0.6187, 0.3382, 0.8393], ["O", 0.5916, 0.1018, 0.695], ["Mg", 0.8277, 0.4369, 0.6439], ["O", 0.3496, 0.6733, 0.9633], ["B", 0.0935, 0.6288, 0.6706], ["Mg", 0.5307, 0.4294, 0.7193], ["O", 0.1578, 0.0721, 0.7196], ["O", 0.8484, 0.1599, 0.6105], ["O", 0.3031, 0.2871, 0.8246], ["Mg", 0.5936, 0.0289, 0.8835], ["O", 0.67, 0.8077, 0.6129], ["O", 0.9823, 0.0696, 0.7937], ["O", 0.157, 0.5844, 0.6523], ["B", 0.3179, 0.391, 0.7631], ["O", 0.3933, 0.1388, 0.9648], ["B", 0.5963, 0.2938, 0.8133], ["O", 0.6733, 0.3743, 0.6121], ["O", 0.1913, 0.7395, 0.6869], ["O", 0.7921, 0.2088, 0.8874], ["B", 0.2223, 0.8721, 0.6345], ["O", 0.4428, 0.8329, 0.6811], ["O", 0.1986, 0.6848, 0.9287], ["O", 0.4626, 0.1144, 0.8841], ["O", 0.6722, 0.4222, 0.7431], ["O", 0.8774, 0.353, 0.9249], ["O", 0.3953, 0.4715, 0.7408], ["O", 0.9061, 0.4788, 0.7398], ["O", 0.7209, 0.988, 0.7538], ["O", 0.5003, 0.9943, 0.9637], ["B", 0.6303, 0.991, 0.823], ["Mg", 0.0461, 0.4179, 0.7542], ["B", 0.2692, 0.6263, 0.9404], ["B", 0.9115, 0.7484, 0.9413], ["O", 0.8894, 0.0672, 0.6895], ["B", 0.9866, 0.2273, 0.6243], ["Mg", 0.5674, 0.962, 0.7227], ["O", 0.695, 0.3171, 0.7948], ["O", 0.8018, 0.6852, 0.6144], ["O", 0.2545, 0.5933, 0.61], ["O", 0.6737, 0.6951, 0.6537], ["B", 0.6852, 0.2337, 0.6868], ["O", 0.7569, 0.9947, 0.8124], ["O", 0.6801, 0.8679, 0.7045], ["Mg", 0.9098, 0.6672, 0.703], ["B", 0.8172, 0.9481, 0.7055], ["Mg", 0.7091, 0.8643, 0.9148], ["B", 0.3829, 0.2886, 0.8041], ["Mg", 0.5332, 0.3146, 0.8751], ["O", 0.7136, 0.2493, 0.6593], ["O", 0.2758, 0.1277, 0.9078], ["Mg", 0.8467, 0.4876, 0.7793], ["O", 0.907, 0.9316, 0.7242], ["O", 0.3742, 0.999, 0.9254], ["O", 0.832, 0.6725, 0.9626], ["Mg", 0.5467, 0.2368, 0.7619], ["O", 0.6446, 0.1459, 0.7489], ["O", 0.8963, 0.2204, 0.7531], ["O", 0.5167, 0.8997, 0.8096], ["B", 0.7166, 0.7293, 0.6251], ["B", 0.724, 0.0659, 0.6241], ["O", 0.046, 0.8218, 0.7302], ["B", 0.1768, 0.8425, 0.7371], ["O", 0.144, 0.0703, 0.6546], ["B", 0.3203, 0.8213, 0.6748], ["B", 0.1542, 0.0838, 0.6255], ["O", 0.6437, 0.0782, 0.8438]]}, "structure_after_r2scan": {"lattice_angstrom": [[9.567, 5.524, 0.0], [-9.567, 5.524, 0.0], [0.0, 0.0, 48.718]], "sites_fractional": [["Ga", 0.0003, 0.503, 0.5757], ["Ga", 0.1744, 0.8356, 0.5754], ["Ga", 0.0044, 0.003, 0.5759], ["Ga", 0.164, 0.3326, 0.5753], ["Ga", 0.3246, 0.659, 0.5761], ["Ga", 0.3274, 0.1635, 0.5767], ["Ga", 0.501, 0.4946, 0.5765], ["Ga", 0.6663, 0.8268, 0.5761], ["Ga", 0.5092, 0.0008, 0.5782], ["Ga", 0.667, 0.3373, 0.5751], ["Ga", 0.8326, 0.6716, 0.5771], ["Ga", 0.8379, 0.1684, 0.5714], ["N", 0.1647, 0.6669, 0.5615], ["N", 0.3434, 0.0043, 0.5635], ["N", 0.1665, 0.1688, 0.5616], ["N", 0.3355, 0.4965, 0.5634], ["N", 0.4978, 0.8295, 0.5649], ["N", 0.4963, 0.3271, 0.5628], ["N", 0.6645, 0.6623, 0.5621], ["N", 0.833, 0.9965, 0.5626], ["N", 0.6691, 0.1696, 0.5632], ["N", 0.8349, 0.5054, 0.5633], ["N", 0.0044, 0.8347, 0.5639], ["N", 0.0006, 0.3381, 0.5614], ["Ga", 0.1662, 0.6667, 0.5223], ["Ga", 0.3354, 0.0014, 0.5232], ["Ga", 0.167, 0.1672, 0.5223], ["Ga", 0.3341, 0.4993, 0.5231], ["Ga", 0.4993, 0.8328, 0.5236], ["Ga", 0.4986, 0.3323, 0.5229], ["Ga", 0.6662, 0.6655, 0.5226], ["Ga", 0.8336, 0.9983, 0.5224], ["Ga", 0.6656, 0.1669, 0.5225], ["Ga", 0.8342, 0.5016, 0.523], ["Ga", 0.0005, 0.8331, 0.5232], ["Ga", 0.0012, 0.3352, 0.5218], ["N", 0.0, 0.5, 0.5095], ["N", 0.1667, 0.8333, 0.5095], ["N", 0.0, 0.0, 0.5095], ["N", 0.1667, 0.3333, 0.5095], ["N", 0.3333, 0.6667, 0.5095], ["N", 0.3333, 0.1667, 0.5095], ["N", 0.5, 0.5, 0.5095], ["N", 0.6667, 0.8333, 0.5095], ["N", 0.5, 0.0, 0.5095], ["N", 0.6667, 0.3333, 0.5095], ["N", 0.8333, 0.6667, 0.5095], ["N", 0.8333, 0.1667, 0.5095], ["Ga", 0.0, 0.5, 0.4693], ["Ga", 0.1667, 0.8333, 0.4693], ["Ga", 0.0, 0.0, 0.4693], ["Ga", 0.1667, 0.3333, 0.4693], ["Ga", 0.3333, 0.6667, 0.4693], ["Ga", 0.3333, 0.1667, 0.4693], ["Ga", 0.5, 0.5, 0.4693], ["Ga", 0.6667, 0.8333, 0.4693], ["Ga", 0.5, 0.0, 0.4693], ["Ga", 0.6667, 0.3333, 0.4693], ["Ga", 0.8333, 0.6667, 0.4693], ["Ga", 0.8333, 0.1667, 0.4693], ["N", 0.1667, 0.6667, 0.4562], ["N", 0.3333, 1.0, 0.4562], ["N", 0.1667, 0.1667, 0.4562], ["N", 0.3333, 0.5, 0.4562], ["N", 0.5, 0.8333, 0.4562], ["N", 0.5, 0.3333, 0.4562], ["N", 0.6667, 0.6667, 0.4562], ["N", 0.8333, 1.0, 0.4562], ["N", 0.6667, 0.1667, 0.4562], ["N", 0.8333, 0.5, 0.4562], ["N", 0.0, 0.8333, 0.4562], ["N", 1.0, 0.3333, 0.4562], ["Ga", 0.1667, 0.6667, 0.416], ["Ga", 0.3333, 1.0, 0.416], ["Ga", 0.1667, 0.1667, 0.416], ["Ga", 0.3333, 0.5, 0.416], ["Ga", 0.5, 0.8333, 0.416], ["Ga", 0.5, 0.3333, 0.416], ["Ga", 0.6667, 0.6667, 0.416], ["Ga", 0.8333, 1.0, 0.416], ["Ga", 0.6667, 0.1667, 0.416], ["Ga", 0.8333, 0.5, 0.416], ["Ga", 0.0, 0.8333, 0.416], ["Ga", 1.0, 0.3333, 0.416], ["N", 0.0, 0.5, 0.4028], ["N", 0.1667, 0.8333, 0.4028], ["N", 0.0, 0.0, 0.4028], ["N", 0.1667, 0.3333, 0.4028], ["N", 0.3333, 0.6667, 0.4028], ["N", 0.3333, 0.1667, 0.4028], ["N", 0.5, 0.5, 0.4028], ["N", 0.6667, 0.8333, 0.4028], ["N", 0.5, 0.0, 0.4028], ["N", 0.6667, 0.3333, 0.4028], ["N", 0.8333, 0.6667, 0.4028], ["N", 0.8333, 0.1667, 0.4028], ["Ga", 0.0, 0.5, 0.3627], ["Ga", 0.1667, 0.8333, 0.3627], ["Ga", 0.0, 0.0, 0.3627], ["Ga", 0.1667, 0.3333, 0.3627], ["Ga", 0.3333, 0.6667, 0.3627], ["Ga", 0.3333, 0.1667, 0.3627], ["Ga", 0.5, 0.5, 0.3627], ["Ga", 0.6667, 0.8333, 0.3627], ["Ga", 0.5, 0.0, 0.3627], ["Ga", 0.6667, 0.3333, 0.3627], ["Ga", 0.8333, 0.6667, 0.3627], ["Ga", 0.8333, 0.1667, 0.3627], ["N", 0.1667, 0.6667, 0.3495], ["N", 0.3333, 1.0, 0.3495], ["N", 0.1667, 0.1667, 0.3495], ["N", 0.3333, 0.5, 0.3495], ["N", 0.5, 0.8333, 0.3495], ["N", 0.5, 0.3333, 0.3495], ["N", 0.6667, 0.6667, 0.3495], ["N", 0.8333, 1.0, 0.3495], ["N", 0.6667, 0.1667, 0.3495], ["N", 0.8333, 0.5, 0.3495], ["N", 0.0, 0.8333, 0.3495], ["N", 1.0, 0.3333, 0.3495], ["H", 0.3333, 1.0, 0.3286], ["H", 0.1667, 0.1667, 0.3286], ["H", 0.3333, 0.5, 0.3286], ["H", 0.5, 0.8333, 0.3286], ["H", 0.6667, 0.6667, 0.3286], ["H", 0.6667, 0.1667, 0.3286], ["H", 0.8333, 0.5, 0.3286], ["H", 0.0, 0.8333, 0.3286], ["H", 1.0, 0.3333, 0.3286], ["Ga", 0.998, 0.5011, 0.0005], ["Ga", 0.1653, 0.8307, 0.0013], ["Ga", 0.0028, 0.0035, 0.9978], ["Ga", 0.1698, 0.3343, 0.9993], ["Ga", 0.3301, 0.665, 0.9997], ["Ga", 0.3404, 0.1639, 0.9993], ["Ga", 0.5014, 0.502, 1.0], ["Ga", 0.6624, 0.8411, 0.9987], ["Ga", 0.496, 0.9965, 0.0027], ["Ga", 0.6754, 0.3356, 0.9982], ["Ga", 0.8344, 0.6713, 0.9994], ["Ga", 0.8323, 0.1667, 0.0054], ["N", 0.1647, 0.6631, 0.0139], ["N", 0.3315, 0.9967, 0.0147], ["N", 0.1725, 0.1675, 0.0117], ["N", 0.3349, 0.5002, 0.0131], ["N", 0.4957, 0.8306, 0.014], ["N", 0.5068, 0.3361, 0.0117], ["N", 0.6662, 0.6736, 0.0117], ["N", 0.8347, 0.0003, 0.013], ["N", 0.6645, 0.1648, 0.0139], ["N", 0.8329, 0.5047, 0.0135], ["N", 0.0004, 0.8375, 0.0128], ["N", 0.001, 0.3327, 0.0132], ["Ga", 0.1669, 0.6664, 0.0534], ["Ga", 0.3325, 0.9996, 0.0539], ["Ga", 0.1677, 0.1665, 0.0522], ["Ga", 0.3338, 0.5003, 0.0529], ["Ga", 0.4992, 0.8322, 0.0535], ["Ga", 0.5012, 0.3338, 0.0523], ["Ga", 0.6667, 0.6678, 0.0524], ["Ga", 0.8337, 0.9984, 0.0534], ["Ga", 0.6654, 0.1669, 0.054], ["Ga", 0.833, 0.501, 0.053], ["Ga", 0.9999, 0.834, 0.0528], ["Ga", 0.0017, 0.3347, 0.0536], ["N", 0.0, 0.5, 0.0664], ["N", 0.1667, 0.8333, 0.0664], ["N", 0.0, 0.0, 0.0664], ["N", 0.1667, 0.3333, 0.0664], ["N", 0.3333, 0.6667, 0.0664], ["N", 0.3333, 0.1667, 0.0664], ["N", 0.5, 0.5, 0.0664], ["N", 0.6667, 0.8333, 0.0664], ["N", 0.5, 0.0, 0.0664], ["N", 0.6667, 0.3333, 0.0664], ["N", 0.8333, 0.6667, 0.0664], ["N", 0.8333, 0.1667, 0.0664], ["Ga", 0.0, 0.5, 0.1066], ["Ga", 0.1667, 0.8333, 0.1066], ["Ga", 0.0, 0.0, 0.1066], ["Ga", 0.1667, 0.3333, 0.1066], ["Ga", 0.3333, 0.6667, 0.1066], ["Ga", 0.3333, 0.1667, 0.1066], ["Ga", 0.5, 0.5, 0.1066], ["Ga", 0.6667, 0.8333, 0.1066], ["Ga", 0.5, 0.0, 0.1066], ["Ga", 0.6667, 0.3333, 0.1066], ["Ga", 0.8333, 0.6667, 0.1066], ["Ga", 0.8333, 0.1667, 0.1066], ["N", 0.1667, 0.6667, 0.1198], ["N", 0.3333, 1.0, 0.1198], ["N", 0.1667, 0.1667, 0.1198], ["N", 0.3333, 0.5, 0.1198], ["N", 0.5, 0.8333, 0.1198], ["N", 0.5, 0.3333, 0.1198], ["N", 0.6667, 0.6667, 0.1198], ["N", 0.8333, 1.0, 0.1198], ["N", 0.6667, 0.1667, 0.1198], ["N", 0.8333, 0.5, 0.1198], ["N", 0.0, 0.8333, 0.1198], ["N", 1.0, 0.3333, 0.1198], ["Ga", 0.1667, 0.6667, 0.1599], ["Ga", 0.3333, 1.0, 0.1599], ["Ga", 0.1667, 0.1667, 0.1599], ["Ga", 0.3333, 0.5, 0.1599], ["Ga", 0.5, 0.8333, 0.1599], ["Ga", 0.5, 0.3333, 0.1599], ["Ga", 0.6667, 0.6667, 0.1599], ["Ga", 0.8333, 1.0, 0.1599], ["Ga", 0.6667, 0.1667, 0.1599], ["Ga", 0.8333, 0.5, 0.1599], ["Ga", 0.0, 0.8333, 0.1599], ["Ga", 1.0, 0.3333, 0.1599], ["N", 0.0, 0.5, 0.1731], ["N", 0.1667, 0.8333, 0.1731], ["N", 0.0, 0.0, 0.1731], ["N", 0.1667, 0.3333, 0.1731], ["N", 0.3333, 0.6667, 0.1731], ["N", 0.3333, 0.1667, 0.1731], ["N", 0.5, 0.5, 0.1731], ["N", 0.6667, 0.8333, 0.1731], ["N", 0.5, 0.0, 0.1731], ["N", 0.6667, 0.3333, 0.1731], ["N", 0.8333, 0.6667, 0.1731], ["N", 0.8333, 0.1667, 0.1731], ["Ga", 0.0, 0.5, 0.2132], ["Ga", 0.1667, 0.8333, 0.2132], ["Ga", 0.0, 0.0, 0.2132], ["Ga", 0.1667, 0.3333, 0.2132], ["Ga", 0.3333, 0.6667, 0.2132], ["Ga", 0.3333, 0.1667, 0.2132], ["Ga", 0.5, 0.5, 0.2132], ["Ga", 0.6667, 0.8333, 0.2132], ["Ga", 0.5, 0.0, 0.2132], ["Ga", 0.6667, 0.3333, 0.2132], ["Ga", 0.8333, 0.6667, 0.2132], ["Ga", 0.8333, 0.1667, 0.2132], ["N", 0.1667, 0.6667, 0.2264], ["N", 0.3333, 1.0, 0.2264], ["N", 0.1667, 0.1667, 0.2264], ["N", 0.3333, 0.5, 0.2264], ["N", 0.5, 0.8333, 0.2264], ["N", 0.5, 0.3333, 0.2264], ["N", 0.6667, 0.6667, 0.2264], ["N", 0.8333, 1.0, 0.2264], ["N", 0.6667, 0.1667, 0.2264], ["N", 0.8333, 0.5, 0.2264], ["N", 0.0, 0.8333, 0.2264], ["N", 1.0, 0.3333, 0.2264], ["H", 0.3333, 1.0, 0.2473], ["H", 0.1667, 0.1667, 0.2473], ["H", 0.3333, 0.5, 0.2473], ["H", 0.5, 0.8333, 0.2473], ["H", 0.6667, 0.6667, 0.2473], ["H", 0.6667, 0.1667, 0.2473], ["H", 0.8333, 0.5, 0.2473], ["H", 0.0, 0.8333, 0.2473], ["H", 1.0, 0.3333, 0.2473], ["O", 0.6845, 0.369, 0.9041], ["B", 0.2696, 0.2476, 0.9045], ["O", 0.4491, 0.5658, 0.7087], ["B", 0.8611, 0.0868, 0.8151], ["O", 0.1841, 0.8311, 0.9648], ["B", 0.0899, 0.9385, 0.6641], ["O", 0.6098, 0.844, 0.8757], ["O", 0.8764, 0.853, 0.9278], ["Mg", 0.2889, 0.4143, 0.8606], ["O", 0.4471, 0.8057, 0.7463], ["O", 0.6268, 0.7089, 0.7785], ["Mg", 0.7552, 0.26, 0.8454], ["O", 0.7488, 0.3418, 0.7053], ["B", 0.9305, 0.9932, 0.937], ["O", 0.9808, 0.2202, 0.6525], ["B", 0.5778, 0.9484, 0.9485], ["O", 0.5855, 0.665, 0.9216], ["B", 0.0163, 0.3292, 0.8433], ["O", 0.0134, 0.745, 0.9297], ["B", 0.7804, 0.4215, 0.7282], ["O", 0.1093, 0.3014, 0.6115], ["B", 0.6938, 0.5912, 0.6679], ["B", 0.3512, 0.0775, 0.9053], ["B", 0.3115, 0.7191, 0.7429], ["B", 0.0277, 0.4561, 0.813], ["O", 0.173, 0.2771, 0.9172], ["O", 0.1161, 0.4001, 0.8183], ["B", 0.7687, 0.3176, 0.9046], ["B", 0.8729, 0.1111, 0.6658], ["B", 0.2033, 0.383, 0.9365], ["B", 0.5196, 0.726, 0.8662], ["O", 0.1294, 0.3072, 0.7592], ["O", 0.7156, 0.5942, 0.695], ["O", 0.5027, 0.498, 0.9615], ["O", 0.246, 0.512, 0.9256], ["O", 0.3386, 0.906, 0.6545], ["O", 0.0049, 0.5021, 0.6146], ["B", 0.306, 0.1097, 0.7279], ["O", 0.9007, 0.1856, 0.8359], ["Mg", 0.5527, 0.0197, 0.6589], ["O", 0.2634, 0.5761, 0.7361], ["B", 0.7427, 0.1394, 0.7557], ["B", 0.3634, 0.5365, 0.7301], ["O", 0.2446, 0.8448, 0.6101], ["O", 0.2844, 0.1395, 0.6136], ["O", 0.5995, 0.0235, 0.6157], ["Mg", 0.9599, 0.2411, 0.9009], ["O", 0.9625, 0.5725, 0.6739], ["O", 0.2887, 0.2619, 0.781], ["O", 0.5892, 0.9606, 0.9214], ["B", 0.13, 0.754, 0.9416], ["O", 0.8884, 0.0619, 0.9199], ["O", 0.9509, 0.4209, 0.8374], ["O", 0.6533, 0.9023, 0.9634], ["Mg", 0.5639, 0.7299, 0.6855], ["O", 0.0191, 0.8886, 0.6883], ["O", 0.0175, 0.5086, 0.7892], ["O", 0.7391, 0.3181, 0.9644], ["B", 0.4061, 0.044, 0.9514], ["O", 0.2023, 0.7451, 0.7455], ["Mg", 0.9444, 0.1094, 0.7573], ["B", 0.0541, 0.956, 0.7164], ["O", 0.1021, 0.8445, 0.6468], ["O", 0.6672, 0.4767, 0.652], ["O", 0.7474, 0.0262, 0.6512], ["Mg", 0.5846, 0.8614, 0.7792], ["O", 0.3102, 0.9903, 0.7371], ["O", 0.4214, 0.2357, 0.7307], ["Mg", 0.1326, 0.2472, 0.8051], ["O", 0.4773, 0.27, 0.8019], ["O", 0.0287, 0.0232, 0.613], ["B", 0.7294, 0.6925, 0.7829], ["B", 0.6182, 0.444, 0.6245], ["B", 0.1418, 0.5544, 0.6248], ["O", 0.9976, 0.0333, 0.9614], ["B", 0.8659, 0.3908, 0.9514], ["O", 0.4312, 0.6092, 0.8571], ["O", 0.1731, 0.3487, 0.9628], ["O", 0.5268, 0.4771, 0.6137], ["O", 0.0831, 0.3335, 0.8673], ["B", 0.5468, 0.5844, 0.9416], ["O", 0.9864, 0.4881, 0.9635], ["O", 0.3701, 0.3416, 0.8877], ["O", 0.8287, 0.6699, 0.7868], ["O", 0.624, 0.3402, 0.8431], ["O", 0.5931, 0.0963, 0.6961], ["Mg", 0.8324, 0.4341, 0.6453], ["O", 0.3408, 0.6727, 0.9627], ["B", 0.0991, 0.619, 0.6713], ["Mg", 0.5383, 0.4445, 0.7216], ["O", 0.1802, 0.0879, 0.7181], ["O", 0.8532, 0.1599, 0.611], ["O", 0.3066, 0.3062, 0.8281], ["Mg", 0.575, 0.0361, 0.884], ["O", 0.6766, 0.8102, 0.6134], ["O", 0.958, 0.0876, 0.7976], ["O", 0.1595, 0.5721, 0.6527], ["B", 0.2627, 0.3387, 0.7618], ["O", 0.3908, 0.1414, 0.9647], ["B", 0.6095, 0.3235, 0.816], ["O", 0.6799, 0.375, 0.6125], ["O", 0.1997, 0.7278, 0.6875], ["O", 0.7723, 0.2241, 0.8855], ["B", 0.226, 0.8684, 0.636], ["O", 0.4513, 0.8205, 0.6809], ["O", 0.1924, 0.69, 0.9282], ["O", 0.4386, 0.1116, 0.884], ["O", 0.6818, 0.4298, 0.7445], ["O", 0.8766, 0.3514, 0.9245], ["O", 0.3753, 0.4464, 0.7489], ["O", 0.9173, 0.516, 0.735], ["O", 0.7367, 0.0094, 0.754], ["O", 0.4942, 0.9942, 0.9636], ["B", 0.5916, 0.9751, 0.8234], ["Mg", 0.042, 0.4375, 0.7526], ["B", 0.2587, 0.6269, 0.9401], ["B", 0.908, 0.7588, 0.9408], ["O", 0.8956, 0.0882, 0.6918], ["B", 0.9909, 0.2285, 0.6247], ["Mg", 0.5783, 0.9684, 0.7249], ["O", 0.7086, 0.3416, 0.7978], ["O", 0.8085, 0.6881, 0.6145], ["O", 0.2575, 0.5917, 0.61], ["O", 0.6869, 0.701, 0.6546], ["B", 0.6849, 0.2289, 0.6879], ["O", 0.7235, 0.9907, 0.8117], ["O", 0.6994, 0.8774, 0.7069], ["Mg", 0.9343, 0.6719, 0.706], ["B", 0.8346, 0.968, 0.7083], ["Mg", 0.704, 0.8691, 0.9137], ["B", 0.3643, 0.2855, 0.8061], ["Mg", 0.5332, 0.3164, 0.8785], ["O", 0.7151, 0.2466, 0.6605], ["O", 0.2539, 0.1192, 0.9101], ["Mg", 0.8451, 0.5092, 0.7775], ["O", 0.9329, 0.9654, 0.7267], ["O", 0.3649, 0.9979, 0.9257], ["O", 0.829, 0.685, 0.9624], ["Mg", 0.5509, 0.2487, 0.7633], ["O", 0.6161, 0.128, 0.7534], ["O", 0.8731, 0.2529, 0.7556], ["O", 0.4825, 0.877, 0.8101], ["B", 0.725, 0.7333, 0.6259], ["B", 0.7297, 0.0646, 0.6249], ["O", 0.0631, 0.8415, 0.732], ["B", 0.1932, 0.8606, 0.7387], ["O", 0.1475, 0.0716, 0.6548], ["B", 0.3284, 0.8097, 0.6752], ["B", 0.1566, 0.0827, 0.6258], ["O", 0.6039, 0.0635, 0.8437]]}, "definitions": "The barrier for holes is the channel's valence edge less the insulator's, and that for electrons is the insulator's conduction edge less the channel's. By our own rule, the glass's valence edge passes over one filled level for every 20 anions, which in oxides usually puts it 0.2 to 0.7 eV under the highest, and with nitrogen can put it further. Its conduction edge passes over up to as many empty levels that are spread over fewer than ten atoms.", "run_times": ["r²SCAN and HSE06 on the channel's crystal (4 atoms): 11 s on 16 vCPUs (Intel Xeon).", "melt, quench and vibrations of the glass with PET-MAD, 6 runs (134 atoms): 1,588 to 3,494 s each on 4 vCPUs (AMD EPYC, Intel Xeon).", "r²SCAN relaxation of the glass in the DFT code, 6 runs (134 atoms): 339 to 1,558 s each on 16 vCPUs (AMD EPYC, Intel Xeon).", "levels of the glass in the DFT code, once with HSE06 and twice with dielectric-dependent PBE0, 6 runs (134 atoms): 281 to 859 s each on 16 vCPUs (AMD EPYC, Intel Xeon).", "melt and quench of the insulator on the channel with PET-MAD, 10 runs (318 atoms): 852 to 3,114 s each on 16 vCPUs (AMD EPYC, Intel Xeon).", "r²SCAN relaxation of the stack in the DFT code, 10 runs (408 atoms): 630 to 1,819 s each on 16 vCPUs (AMD EPYC, Intel Xeon)."]}